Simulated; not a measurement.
{"formula": "BaLaMnSnO6", "space_group": "Cm", "property": "Bader charges", "method": {"name": "r²SCAN+U (U = 1.7 eV on Mn), with Bader's analysis of the density", "program": "our DFT code", "known_error": "In our tests on over 100 crystals, our DFT code's and VASP's mean charges of an element differed by 0.01 e in the median, and by about 0.3 e at most, in perchlorates, where our DFT code's match a calculation with all the electrons."}, "notes": ["A Bader charge is not an oxidation state: in a salt it's usually smaller, and in an alloy it also counts how the atoms share the space.", "Our own script averages the atoms' charges, and gives any maximum of the density on a bond between two like atoms of a non-metal or metalloid to those atoms.", "The values leave out spin–orbit coupling.", "The remaining notes are on the crystal's structure and ground state.", "In our tests on oxides, the gap in r²SCAN with a U missed measured ones by 0.5 eV on average, and was about as often too wide as too narrow.", "r²SCAN+U can choose the wrong magnetic order, or give one to a crystal that really has none."], "structure": {"cell": {"a": 10.02, "b": 5.616, "c": 5.641, "beta": 122.98}, "sites": [["Ba", "2a", 0, 0, 0], ["La", "2a", 0.495, 0, 0.4756], ["Mn", "2a", 0.7513, 0, 0.2525], ["Sn", "2a", 0.2482, 0, 0.7442], ["O", "2a", 0.0096, 0, 0.5492], ["O", "2a", 0.4839, 0, 0.89], ["O", "4b", 0.2105, 0.2702, 0.4616], ["O", "4b", 0.2858, 0.244, 0.0557]], "relaxed_in": "r²SCAN+U (U = 1.7 eV on Mn)", "starting_structure": "a calculated one from the Alexandria database"}, "values": {"mean_charges_e": {"Ba": 1.56, "La": 2.16, "Mn": 1.84, "Sn": 2.52, "O": -1.35}, "mean_basin_volumes_Å3": {"Ba": 20.7, "La": 18.6, "Mn": 7.9, "Sn": 9.6, "O": 12.7}}, "ground_state": {"method": "r²SCAN+U", "program": "our DFT code", "energy_above_hull_meV_per_atom": 61, "magnetic_order": "ferromagnetic"}, "notes_on_the_results": {"notes": ["The remaining notes are on the crystal's structure and ground state.", "The gap depends on the magnetic order: on the k-points of the final runs in r²SCAN+U, an order with opposed spins at +3.3 meV per Mn has a gap about 0.4 eV wider than the given order's."]}, "run_times": {"this_property": ["Our DFT code, r²SCAN+U single point with Bader charges (10 atoms, 384 k-points, spin-polarised): 40 s on 16 vCPUs (AMD EPYC)."]}}